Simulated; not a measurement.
{"formula": "Li2Cu3(SeO3)2(SeO4)2", "space_group": "C2/c", "property": "electric field gradients and quadrupole couplings", "method": {"name": "r²SCAN+U (U = 3 eV on Cu)", "program": "dft", "known_error": "In our tests on 74 crystals, none a known magnet or with a U, 83 quadrupole couplings lay typically 10% from the measured ones, but small ones can be far off, and in four salts with nearly degenerate d orbitals Fe's Mössbauer splittings were mostly 1.6 to 3 times too large."}, "notes": ["The gradients are for atoms at rest. Vzz is the tensor's principal value of largest size. A coupling is the size of eQVzz/h, for the isotope's tabulated quadrupole moment Q (Stone, IAEA, INDC(NDS)-0833, 2021). A site's number counts its element's sites in the structure's order.", "The gradients are those of the magnetic state, whose order, uneven filling of the orbitals or slight distortion can give a site a gradient or an asymmetry that the structure's symmetry forbids. Where it makes a site's atoms differ, the largest is given. An NQR line leaves out the hyperfine field of that order, which would split it.", "The remaining notes are on the crystal's structure and ground state.", "In our tests on ten oxides and oxychlorides of divalent Cu, the gap in r²SCAN with a U missed measured ones by 0.4 eV on average, and was from 1.0 too narrow to 0.4 too wide.", "r²SCAN+U can choose the wrong magnetic order, or give one to a crystal that really has none."], "caution": "Some of these results are doubtful; see the notes after them.", "values": {"sites": {"Li": {"Vzz_1e21_V_per_m2": 0.079, "asymmetry": 0.48, "isotope": "7Li", "quadrupole_coupling_size_MHz": 0.077, "highest_NQR_line_MHz": 0.04}, "Cu1": {"Vzz_1e21_V_per_m2": -16.1, "asymmetry": 0.16, "Vzz_axis": "at 90° to its shortest bond (to O)", "isotope": "63Cu", "quadrupole_coupling_size_MHz": 85.6, "highest_NQR_line_MHz": 43.0}, "Cu2": {"Vzz_1e21_V_per_m2": -17.9, "asymmetry": 0.35, "Vzz_axis": "at 83° to its shortest bond (to O)", "isotope": "63Cu", "quadrupole_coupling_size_MHz": 95.2, "highest_NQR_line_MHz": 48.6}, "Se1": {"Vzz_1e21_V_per_m2": 4.5, "asymmetry": 0.24}, "Se2": {"Vzz_1e21_V_per_m2": -36.7, "asymmetry": 0.2}, "O1": {"Vzz_1e21_V_per_m2": 17.0, "asymmetry": 0.33, "isotope": "17O", "quadrupole_coupling_size_MHz": 10.5, "highest_NQR_line_MHz": 3.09}, "O2": {"Vzz_1e21_V_per_m2": 17.3, "asymmetry": 0.33, "isotope": "17O", "quadrupole_coupling_size_MHz": 10.7, "highest_NQR_line_MHz": 3.14}, "O3": {"Vzz_1e21_V_per_m2": -13.0, "asymmetry": 0.86, "isotope": "17O", "quadrupole_coupling_size_MHz": 8.03, "highest_NQR_line_MHz": 2.17}, "O4": {"Vzz_1e21_V_per_m2": 17.4, "asymmetry": 0.16, "isotope": "17O", "quadrupole_coupling_size_MHz": 10.8, "highest_NQR_line_MHz": 3.22}, "O5": {"Vzz_1e21_V_per_m2": 17.4, "asymmetry": 0.13, "isotope": "17O", "quadrupole_coupling_size_MHz": 10.8, "highest_NQR_line_MHz": 3.23}, "O6": {"Vzz_1e21_V_per_m2": 13.4, "asymmetry": 0.7, "isotope": "17O", "quadrupole_coupling_size_MHz": 8.28, "highest_NQR_line_MHz": 2.3}, "O7": {"Vzz_1e21_V_per_m2": 13.3, "asymmetry": 0.53, "isotope": "17O", "quadrupole_coupling_size_MHz": 8.24, "highest_NQR_line_MHz": 2.35}}}, "structure": {"cell": {"a": 21.006, "b": 4.994, "c": 14.531, "beta": 129.47}, "sites": [["Li", "8f", 0.1803, 0.0087, 0.3757], ["Cu", "4a", 0, 0, 0], ["Cu", "8f", 0.1137, 0.4968, 0.9678], ["Se", "8f", 0.0826, 0.4757, 0.7075], ["Se", "8f", 0.1853, 0.0285, 0.098], ["O", "8f", 0.0037, 0.3448, 0.3663], ["O", "8f", 0.0821, 0.2798, 0.6141], ["O", "8f", 0.0858, 0.1681, 0.0113], ["O", "8f", 0.0959, 0.2873, 0.8109], ["O", "8f", 0.1579, 0.308, 0.2666], ["O", "8f", 0.1719, 0.172, 0.4917], ["O", "8f", 0.2214, 0.3137, 0.0812]], "relaxed_in": "r²SCAN+U (U = 3 eV on Cu)", "starting_structure": "a calculated one from the Materials Project"}, "ground_state": {"method": "r²SCAN+U", "program": "dft", "energy_above_hull_meV_per_atom": 0, "magnetic_order": "antiferromagnetic"}, "notes_on_the_results": {"notes": ["By Löwdin's projections, Cu1's d orbitals hold 9.24 electrons, and dxy + dx²−y² − (dxz + dyz)/2 − dz² is −0.67, with z along the axis of Vzz; Cu2's d orbitals hold 9.24 electrons, and dxy + dx²−y² − (dxz + dyz)/2 − dz² is −0.68, with z along the axis of Vzz. These counts move charge from anions to cations, so they compare only between sites with like neighbours, and to about 0.03 electron. A positive imbalance makes Vzz more positive, but uneven p orbitals, which aren't counted, often outweigh it.", "Where the asymmetry is near 1, Vzz's sign and axis say little.", "The remaining notes are on the crystal's structure and ground state.", "The electrons with a U may settle in several states, and this is the lowest that a search found in this cell."]}, "run_times": {"this_property": ["r²SCAN+U single point with electric field gradients (92 atoms, 48 k-points, spin-polarised): 6.0 min on 32 vCPUs (AMD EPYC).", "r²SCAN+U single point (92 atoms, 48 k-points, spin-polarised): 6.7 min on 32 vCPUs (AMD EPYC).", "Together these used 6.8 vCPU-hours."]}}